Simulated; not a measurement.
{"formula": "In7AlP8", "space_group": "F-43m", "property": "band gap's change with temperature", "method": {"name": "the non-adiabatic theory of Allen, Heine and Cardona, with r²SCAN's electrons and harmonic phonons from displaced atoms in a supercell, and a learned potential's thermal expansion", "program": "VASP 6.6.1, with our DFT code for the Born charges, the electronic permittivity and the expansion's effect on the gap; UPET 0.3.1 for the learned potentials; phonopy 4.13.0 to test the phonons; and our own scripts for the force constants, the longest polar waves, Fröhlich's estimate and the expansion", "known_error": "In our tests on tetrahedral group IV, III–V and II–VI semiconductors, 12 slopes near 300 K were typically 12% off measurement, mostly too gentle, and 15 zero-point shifts 40% off (most against the values in Miglio et al., arXiv:2011.12765), mostly too large in size, but other crystals may err far more: in LiH the method missed nearly all of the gap's measured fall from 0 to 300 K."}, "notes": ["Each shift, and each change of the cell, is from the static crystal, whose atoms are at rest. A band edge's shift is positive upward in energy. The edges' wave vectors are the ground state's, and a real or warm crystal may order its valleys otherwise. Excitons, spin–orbit coupling and the phonons' anharmonicity are left out.", "The thermal expansion is by the quasi-harmonic approximation to first order, in the learned potential PET-OMAD, on a structure that the potential relaxed and DFT didn't. Its strains are put on the cell that is given, and DFT gives their effect on the gap.", "Such potentials' expansions are typically 10 to 20% off measurement, and sometimes far more.", "The phonons were calculated in one supercell, of 64 atoms and with one wave vector for its electrons, and interpolated to a mesh of 10×10×10, with a correction for longer polar waves.", "The interpolation has the atoms' dipoles but not their quadrupoles, which overstates the piezoelectric coupling to sound, and can steepen the gap's fall by a few hundredths of a meV/K.", "The vibrations are calculated without rVV10, in the cell that was relaxed with it.", "Fröhlich's binding, αħω, is what the field of the polar phonons alone would give a carrier at its band edge, and is only for comparison. Its mass is the square of the mean of √m over directions and over the edge's bands, a polar phonon's energy from the edge.", "The gap at 300 K is the ground state's gap plus the shift, so it has that gap's error.", "The remaining notes are on the crystal's structure and ground state.", "The gap in r²SCAN+rVV10 is typically 20 to 30% too narrow, by our tests."], "structure": {"cell": {"a": 11.663}, "sites": [["In", "4a", 0, 0, 0], ["In", "24g", 0.0006, 0.25, 0.25], ["Al", "4b", 0.5, 0.5, 0.5], ["P", "16e", 0.3806, 0.3806, 0.3806], ["P", "16e", 0.875, 0.875, 0.875]], "relaxed_in": "r²SCAN+rVV10", "starting_structure": "an ordered model of a disordered alloy, made by putting other elements into a structure from the Materials Project or the Crystallography Open Database and relaxing it with the learned potential PET-OMat"}, "values": {"slope_at_300_K_meV_per_K": -0.36, "zero_point_shift_meV": -79, "shift_at_300_K_meV": -149, "change_from_0_to_300_K_meV": -70, "band_gap_at_300_K_in_r²SCAN+rVV10_eV": 1.2, "by_vibrations_at_a_fixed_lattice": {"slope_at_300_K_meV_per_K": -0.29, "zero_point_shift_meV": -54, "shift_at_300_K_meV": -117}, "by_thermal_expansion": {"slope_at_300_K_meV_per_K": -0.07, "zero_point_shift_meV": -25, "shift_at_300_K_meV": -32}, "valence_edge_at_a_fixed_lattice": {"slope_at_300_K_meV_per_K": 0.13, "zero_point_shift_meV": 28, "shift_at_300_K_meV": 55}, "conduction_edge_at_a_fixed_lattice": {"slope_at_300_K_meV_per_K": -0.16, "zero_point_shift_meV": -25, "shift_at_300_K_meV": -61}, "frohlich_coupling": {"hole": 0.34, "electron": 0.15}, "frohlich_binding_meV": {"hole": 15, "electron": 6}, "frohlich_mass_m_e": {"hole": 0.55, "electron": 0.11}, "mean_electronic_permittivity": 9.2, "mean_static_permittivity": 12.0, "mean_polar_phonon_meV": 43, "mean_phonon_meV": 27, "rms_displacement_along_one_axis_pm": {"Al": {"0 K": 5.3, "300 K": 9.1}, "P": {"0 K": 4.9, "300 K": 9.1}, "In": {"0 K": 4.0, "300 K": 9.8}}, "volume_change_in_a_learned_potential_percent": {"0 K": 0.42, "300 K": 0.54}}, "ground_state": {"method": "r²SCAN+rVV10", "program": "our DFT code", "energy_above_hull_meV_per_atom": 9, "band_gap_eV": 1.35, "magnetic_order": "none"}, "notes_on_the_results": {"notes": ["A second learned potential, PET-MAD, gives its own expansion, likewise of a structure that it relaxed, which moves the gap by −26 meV at 0 K and −36 meV at 300 K, with a slope of −0.081 meV/K.", "Halving that mesh moves the shifts at 0 and 300 K by 9 and 7 meV, and the slope by 0.01 meV/K.", "In VASP's runs for the vibrations, the gap between the wave vectors of the ground state's edges is 1.38 eV before any shift."]}, "run_times": {"this_property": ["Our DFT code, r²SCAN single point (16 atoms, 4×4×4 k-mesh): 12 s on 4 vCPUs (AMD EPYC).", "Our DFT code, r²SCAN DFPT permittivity and Born charges with their ground state (16 atoms, 4×4×4 k-mesh, 4×4×4 k-mesh for the density and further k-points of its own for the field's response): 43 s on 16 vCPUs (AMD EPYC).", "The learned potential PET-OMAD, relaxation, and quasi-harmonic phonons in supercells (16-atom unit cell): 51 s on 4 vCPUs (AMD EPYC).", "Our DFT code, r²SCAN+rVV10 single point, 7 runs (16 atoms, 5×5×5 k-mesh): 14 to 17 s each on 4 vCPUs (AMD EPYC), summing to 1.8 min.", "Our DFT code, r²SCAN+rVV10 single point with band energies, 7 runs (16 atoms, 3×3×3 k-mesh, bands at 8 k-points): 11 to 13 s each on 4 vCPUs (AMD EPYC), summing to 84 s.", "The learned potential PET-MAD, relaxation, and quasi-harmonic phonons in supercells (16-atom unit cell): 92 s on 4 vCPUs (AMD EPYC)."]}}